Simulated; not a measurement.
{"material": "amorphous Ge₀.₆Si₀.₄O₂ on GaN", "family": "amorphous insulators on GaN and silicon carbide", "design": {"channel": "GaN", "host": "Ge", "guest": "Si", "share": 0.4, "nitrogen": 0}, "what": "one periodic stack of amorphous Ge₀.₆Si₀.₄O₂ and GaN(0001), with two interfaces", "formula": "Ga120Ge24H18N120O89Si16", "method": "Quenched from the melt with the learned potential PET-MAD, and partly relaxed in r²SCAN with the channel's inner planes held. The barriers use this stack's line-up, HSE06 edges for the channel, and dielectric-dependent PBE0 edges for the vibrating glass. The channel is two mirrored halves, whose backs are capped with hydrogen and face each other across a gap.", "check_against_measurements": {"summary": "Barriers for holes were compared with 18 photoemission values from three groups, mostly of simple oxides on GaN. A change of insulator within one group's values was 0.63 eV off, against 1.03 eV for predicting no change, but among the metal oxides alone it was hardly better than predicting no change. Barriers for electrons failed the same check (1.6 eV off, no better than no change), and oxynitrides, the interface's own dipole and the other properties are unchecked.", "properties": {"barrier for holes": {"bar": "missed, with an error in a change of 0.63 eV, where 0.5 was allowed and predicting no change gives 1.03", "least_change_taken_as_resolved": "0.65 eV"}}, "failed": {"barrier for electrons": "an error in a change of 1.63 eV, against a bar of 0.50 and 1.60 for predicting no change"}}, "known_limit": "Against 12 measured cases on GaN and SiC, ten of this method's conduction edges were within about 0.8 eV, as often high as low. MgO's was about 3 eV too low, and that of an oxide of Al and Ti 1.5 eV too high. So a change in the barrier for electrons between insulators was no better than predicting none.", "caveats": ["By our own rule, a cell is partly crystallised if its cations' strongest Bragg peak is over half a perfect crystal's. Glassy ones have 0.15 to 0.4 of it, and some lie between.", "The hybrid's gaps of these glasses can miss those of real films by about 2 eV either way. Silica's is 9.9 eV against a measured 8.9 (Afanas'ev and Stesmans, 2000), and MgO's barriers on GaN are 2.3 eV for holes and 0.1 for electrons, against a measured 1.2 and 2.8 (Supardan and colleagues, 2019)."], "quench_ps": 13.8, "partly_crystallised": false, "strongest_bragg_peak_of_the_cations": 0.196, "barriers_ev": {"electrons": 2.37, "holes": 2.278}, "r2scan_gap_at_one_k_point_ev": 1.512, "largest_force_left_ev_angstrom": 0.14, "structure_from_learned_potential": {"lattice_angstrom": [[9.567, 5.524, 0.0], [-9.567, 5.524, 0.0], [0.0, 0.0, 49.244]], "sites_fractional": [["Ga", 0.9977, 0.4935, 0.5698], ["Ga", 0.1673, 0.8293, 0.5693], ["Ga", 0.0018, 0.9963, 0.5675], ["Ga", 0.168, 0.3329, 0.5691], ["Ga", 0.3307, 0.6609, 0.5721], ["Ga", 0.3316, 0.1644, 0.5681], ["Ga", 0.4954, 0.494, 0.5681], ["Ga", 0.6666, 0.8229, 0.5689], ["Ga", 0.494, 0.9998, 0.572], ["Ga", 0.6637, 0.3344, 0.569], ["Ga", 0.8336, 0.6579, 0.5671], ["Ga", 0.8341, 0.163, 0.5713], ["N", 0.1649, 0.6615, 0.5575], ["N", 0.3316, 0.997, 0.5557], ["N", 0.1632, 0.1646, 0.5558], ["N", 0.3311, 0.4997, 0.5558], ["N", 0.5011, 0.8324, 0.5593], ["N", 0.4953, 0.3286, 0.5555], ["N", 0.6667, 0.6587, 0.5553], ["N", 0.8312, 0.9957, 0.5583], ["N", 0.6673, 0.1649, 0.5593], ["N", 0.8343, 0.4942, 0.5555], ["N", 0.9986, 0.828, 0.5559], ["N", 0.9959, 0.3257, 0.5566], ["Ga", 0.1667, 0.6657, 0.5176], ["Ga", 0.3333, 0.9997, 0.5168], ["Ga", 0.1667, 0.1672, 0.5165], ["Ga", 0.3327, 0.5005, 0.5168], ["Ga", 0.4992, 0.833, 0.5182], ["Ga", 0.4992, 0.3328, 0.5164], ["Ga", 0.6665, 0.6653, 0.5162], ["Ga", 0.833, 0.9999, 0.5173], ["Ga", 0.6668, 0.1662, 0.518], ["Ga", 0.8339, 0.4991, 0.5164], ["Ga", 0.0004, 0.8324, 0.5165], ["Ga", 0.9995, 0.3323, 0.5172], ["N", 0.0, 0.5, 0.504], ["N", 0.1667, 0.8333, 0.504], ["N", 0.0, 0.0, 0.504], ["N", 0.1667, 0.3333, 0.504], ["N", 0.3333, 0.6667, 0.504], ["N", 0.3333, 0.1667, 0.504], ["N", 0.5, 0.5, 0.504], ["N", 0.6667, 0.8333, 0.504], ["N", 0.5, 0.0, 0.504], ["N", 0.6667, 0.3333, 0.504], ["N", 0.8333, 0.6667, 0.504], ["N", 0.8333, 0.1667, 0.504], ["Ga", 0.0, 0.5, 0.4643], ["Ga", 0.1667, 0.8333, 0.4643], ["Ga", 0.0, 0.0, 0.4643], ["Ga", 0.1667, 0.3333, 0.4643], ["Ga", 0.3333, 0.6667, 0.4643], ["Ga", 0.3333, 0.1667, 0.4643], ["Ga", 0.5, 0.5, 0.4643], ["Ga", 0.6667, 0.8333, 0.4643], ["Ga", 0.5, 0.0, 0.4643], ["Ga", 0.6667, 0.3333, 0.4643], ["Ga", 0.8333, 0.6667, 0.4643], ["Ga", 0.8333, 0.1667, 0.4643], ["N", 0.1667, 0.6667, 0.4513], ["N", 0.3333, 1.0, 0.4513], ["N", 0.1667, 0.1667, 0.4513], ["N", 0.3333, 0.5, 0.4513], ["N", 0.5, 0.8333, 0.4513], ["N", 0.5, 0.3333, 0.4513], ["N", 0.6667, 0.6667, 0.4513], ["N", 0.8333, 1.0, 0.4513], ["N", 0.6667, 0.1667, 0.4513], ["N", 0.8333, 0.5, 0.4513], ["N", 0.0, 0.8333, 0.4513], ["N", 1.0, 0.3333, 0.4513], ["Ga", 0.1667, 0.6667, 0.4115], ["Ga", 0.3333, 1.0, 0.4115], ["Ga", 0.1667, 0.1667, 0.4115], ["Ga", 0.3333, 0.5, 0.4115], ["Ga", 0.5, 0.8333, 0.4115], ["Ga", 0.5, 0.3333, 0.4115], ["Ga", 0.6667, 0.6667, 0.4115], ["Ga", 0.8333, 1.0, 0.4115], ["Ga", 0.6667, 0.1667, 0.4115], ["Ga", 0.8333, 0.5, 0.4115], ["Ga", 0.0, 0.8333, 0.4115], ["Ga", 1.0, 0.3333, 0.4115], ["N", 0.0, 0.5, 0.3985], ["N", 0.1667, 0.8333, 0.3985], ["N", 0.0, 0.0, 0.3985], ["N", 0.1667, 0.3333, 0.3985], ["N", 0.3333, 0.6667, 0.3985], ["N", 0.3333, 0.1667, 0.3985], ["N", 0.5, 0.5, 0.3985], ["N", 0.6667, 0.8333, 0.3985], ["N", 0.5, 0.0, 0.3985], ["N", 0.6667, 0.3333, 0.3985], ["N", 0.8333, 0.6667, 0.3985], ["N", 0.8333, 0.1667, 0.3985], ["Ga", 0.0, 0.5, 0.3588], ["Ga", 0.1667, 0.8333, 0.3588], ["Ga", 0.0, 0.0, 0.3588], ["Ga", 0.1667, 0.3333, 0.3588], ["Ga", 0.3333, 0.6667, 0.3588], ["Ga", 0.3333, 0.1667, 0.3588], ["Ga", 0.5, 0.5, 0.3588], ["Ga", 0.6667, 0.8333, 0.3588], ["Ga", 0.5, 0.0, 0.3588], ["Ga", 0.6667, 0.3333, 0.3588], ["Ga", 0.8333, 0.6667, 0.3588], ["Ga", 0.8333, 0.1667, 0.3588], ["N", 0.1667, 0.6667, 0.3458], ["N", 0.3333, 1.0, 0.3458], ["N", 0.1667, 0.1667, 0.3458], ["N", 0.3333, 0.5, 0.3458], ["N", 0.5, 0.8333, 0.3458], ["N", 0.5, 0.3333, 0.3458], ["N", 0.6667, 0.6667, 0.3458], ["N", 0.8333, 1.0, 0.3458], ["N", 0.6667, 0.1667, 0.3458], ["N", 0.8333, 0.5, 0.3458], ["N", 0.0, 0.8333, 0.3458], ["N", 1.0, 0.3333, 0.3458], ["H", 0.3333, 1.0, 0.3251], ["H", 0.1667, 0.1667, 0.3251], ["H", 0.3333, 0.5, 0.3251], ["H", 0.5, 0.8333, 0.3251], ["H", 0.6667, 0.6667, 0.3251], ["H", 0.6667, 0.1667, 0.3251], ["H", 0.8333, 0.5, 0.3251], ["H", 0.0, 0.8333, 0.3251], ["H", 1.0, 0.3333, 0.3251], ["Ga", 0.0034, 0.5008, 0.0012], ["Ga", 0.1705, 0.8389, 0.0001], ["Ga", 0.9927, 0.9986, 0.9982], ["Ga", 0.1651, 0.332, 1.0], ["Ga", 0.3376, 0.6711, 0.0026], ["Ga", 0.3338, 0.1698, 1.0], ["Ga", 0.4987, 0.501, 0.9999], ["Ga", 0.6627, 0.8299, 0.0], ["Ga", 0.5058, 0.0055, 0.9981], ["Ga", 0.6659, 0.3328, 0.0027], ["Ga", 0.8302, 0.6634, 0.9984], ["Ga", 0.8318, 0.173, 0.9994], ["N", 0.1688, 0.6697, 0.0134], ["N", 0.3381, 0.0043, 0.0124], ["N", 0.162, 0.1627, 0.0124], ["N", 0.3317, 0.5005, 0.0132], ["N", 0.5024, 0.8374, 0.0134], ["N", 0.4981, 0.3364, 0.0136], ["N", 0.6669, 0.6661, 0.0131], ["N", 0.8279, 0.0013, 0.0121], ["N", 0.6658, 0.1677, 0.0144], ["N", 0.8372, 0.5023, 0.0131], ["N", 0.998, 0.8323, 0.0113], ["N", 0.0003, 0.3343, 0.0133], ["Ga", 0.1669, 0.6672, 0.053], ["Ga", 0.335, 0.001, 0.0521], ["Ga", 0.1657, 0.1655, 0.0521], ["Ga", 0.3331, 0.4995, 0.0528], ["Ga", 0.5013, 0.8351, 0.0528], ["Ga", 0.4993, 0.3336, 0.0529], ["Ga", 0.6669, 0.6665, 0.0525], ["Ga", 0.8327, 0.0004, 0.052], ["Ga", 0.6664, 0.1659, 0.053], ["Ga", 0.8342, 0.5009, 0.0527], ["Ga", 0.9995, 0.8332, 0.0517], ["Ga", 0.9998, 0.333, 0.0527], ["N", 0.0, 0.5, 0.0657], ["N", 0.1667, 0.8333, 0.0657], ["N", 0.0, 0.0, 0.0657], ["N", 0.1667, 0.3333, 0.0657], ["N", 0.3333, 0.6667, 0.0657], ["N", 0.3333, 0.1667, 0.0657], ["N", 0.5, 0.5, 0.0657], ["N", 0.6667, 0.8333, 0.0657], ["N", 0.5, 0.0, 0.0657], ["N", 0.6667, 0.3333, 0.0657], ["N", 0.8333, 0.6667, 0.0657], ["N", 0.8333, 0.1667, 0.0657], ["Ga", 0.0, 0.5, 0.1055], ["Ga", 0.1667, 0.8333, 0.1055], ["Ga", 0.0, 0.0, 0.1055], ["Ga", 0.1667, 0.3333, 0.1055], ["Ga", 0.3333, 0.6667, 0.1055], ["Ga", 0.3333, 0.1667, 0.1055], ["Ga", 0.5, 0.5, 0.1055], ["Ga", 0.6667, 0.8333, 0.1055], ["Ga", 0.5, 0.0, 0.1055], ["Ga", 0.6667, 0.3333, 0.1055], ["Ga", 0.8333, 0.6667, 0.1055], ["Ga", 0.8333, 0.1667, 0.1055], ["N", 0.1667, 0.6667, 0.1185], ["N", 0.3333, 1.0, 0.1185], ["N", 0.1667, 0.1667, 0.1185], ["N", 0.3333, 0.5, 0.1185], ["N", 0.5, 0.8333, 0.1185], ["N", 0.5, 0.3333, 0.1185], ["N", 0.6667, 0.6667, 0.1185], ["N", 0.8333, 1.0, 0.1185], ["N", 0.6667, 0.1667, 0.1185], ["N", 0.8333, 0.5, 0.1185], ["N", 0.0, 0.8333, 0.1185], ["N", 1.0, 0.3333, 0.1185], ["Ga", 0.1667, 0.6667, 0.1582], ["Ga", 0.3333, 1.0, 0.1582], ["Ga", 0.1667, 0.1667, 0.1582], ["Ga", 0.3333, 0.5, 0.1582], ["Ga", 0.5, 0.8333, 0.1582], ["Ga", 0.5, 0.3333, 0.1582], ["Ga", 0.6667, 0.6667, 0.1582], ["Ga", 0.8333, 1.0, 0.1582], ["Ga", 0.6667, 0.1667, 0.1582], ["Ga", 0.8333, 0.5, 0.1582], ["Ga", 0.0, 0.8333, 0.1582], ["Ga", 1.0, 0.3333, 0.1582], ["N", 0.0, 0.5, 0.1712], ["N", 0.1667, 0.8333, 0.1712], ["N", 0.0, 0.0, 0.1712], ["N", 0.1667, 0.3333, 0.1712], ["N", 0.3333, 0.6667, 0.1712], ["N", 0.3333, 0.1667, 0.1712], ["N", 0.5, 0.5, 0.1712], ["N", 0.6667, 0.8333, 0.1712], ["N", 0.5, 0.0, 0.1712], ["N", 0.6667, 0.3333, 0.1712], ["N", 0.8333, 0.6667, 0.1712], ["N", 0.8333, 0.1667, 0.1712], ["Ga", 0.0, 0.5, 0.211], ["Ga", 0.1667, 0.8333, 0.211], ["Ga", 0.0, 0.0, 0.211], ["Ga", 0.1667, 0.3333, 0.211], ["Ga", 0.3333, 0.6667, 0.211], ["Ga", 0.3333, 0.1667, 0.211], ["Ga", 0.5, 0.5, 0.211], ["Ga", 0.6667, 0.8333, 0.211], ["Ga", 0.5, 0.0, 0.211], ["Ga", 0.6667, 0.3333, 0.211], ["Ga", 0.8333, 0.6667, 0.211], ["Ga", 0.8333, 0.1667, 0.211], ["N", 0.1667, 0.6667, 0.224], ["N", 0.3333, 1.0, 0.224], ["N", 0.1667, 0.1667, 0.224], ["N", 0.3333, 0.5, 0.224], ["N", 0.5, 0.8333, 0.224], ["N", 0.5, 0.3333, 0.224], ["N", 0.6667, 0.6667, 0.224], ["N", 0.8333, 1.0, 0.224], ["N", 0.6667, 0.1667, 0.224], ["N", 0.8333, 0.5, 0.224], ["N", 0.0, 0.8333, 0.224], ["N", 1.0, 0.3333, 0.224], ["H", 0.3333, 1.0, 0.2447], ["H", 0.1667, 0.1667, 0.2447], ["H", 0.3333, 0.5, 0.2447], ["H", 0.5, 0.8333, 0.2447], ["H", 0.6667, 0.6667, 0.2447], ["H", 0.6667, 0.1667, 0.2447], ["H", 0.8333, 0.5, 0.2447], ["H", 0.0, 0.8333, 0.2447], ["H", 1.0, 0.3333, 0.2447], ["O", 0.5168, 0.8358, 0.8222], ["O", 0.6788, 0.5967, 0.6403], ["Ge", 0.8701, 0.811, 0.6239], ["O", 0.3894, 0.9472, 0.7913], ["Ge", 0.7185, 0.4709, 0.9453], ["Ge", 0.5718, 0.243, 0.903], ["O", 0.6124, 0.3127, 0.8713], ["O", 0.7913, 0.087, 0.6747], ["O", 0.3839, 0.7071, 0.7783], ["O", 0.6349, 0.9725, 0.6243], ["Ge", 0.4578, 0.5955, 0.7746], ["Si", 0.8519, 0.1931, 0.8198], ["O", 0.2054, 0.0336, 0.6544], ["Ge", 0.04, 0.628, 0.7443], ["Si", 0.7507, 0.4032, 0.7284], ["O", 0.2422, 0.2767, 0.9176], ["Ge", 0.4729, 0.128, 0.7879], ["O", 0.1522, 0.3233, 0.9637], ["O", 0.7834, 0.2016, 0.7914], ["Ge", 0.4696, 0.6317, 0.9436], ["O", 0.8748, 0.9258, 0.7728], ["O", 0.0296, 0.3324, 0.6564], ["Si", 0.5777, 0.6406, 0.6238], ["O", 0.8339, 0.8334, 0.9129], ["O", 0.8009, 0.6326, 0.9609], ["Si", 0.5047, 0.4013, 0.7637], ["O", 0.1192, 0.0349, 0.7436], ["O", 0.8807, 0.1707, 0.6129], ["O", 0.6429, 0.7871, 0.9617], ["Ge", 0.7768, 0.6475, 0.8365], ["Ge", 0.0234, 0.3498, 0.6213], ["O", 0.1358, 0.6489, 0.9176], ["O", 0.3135, 0.1021, 0.7053], ["Si", 0.6926, 0.1054, 0.9444], ["O", 0.4134, 0.2394, 0.7757], ["O", 0.8372, 0.4665, 0.9208], ["O", 0.396, 0.8604, 0.6492], ["Ge", 0.9968, 0.4798, 0.9278], ["O", 0.6606, 0.8508, 0.8672], ["O", 0.7167, 0.7567, 0.8225], ["O", 0.5681, 0.5252, 0.7868], ["Ge", 0.3639, 0.2404, 0.932], ["O", 0.9645, 0.4542, 0.6066], ["Ge", 0.7933, 0.0434, 0.641], ["O", 0.9605, 0.2295, 0.715], ["O", 0.2001, 0.8394, 0.9632], ["O", 0.0949, 0.3105, 0.7597], ["O", 0.8107, 0.3132, 0.7437], ["O", 0.5882, 0.1372, 0.6559], ["O", 0.8598, 0.6521, 0.6067], ["O", 0.9772, 0.8033, 0.6497], ["O", 0.8254, 0.2083, 0.9633], ["O", 0.1763, 0.8506, 0.6065], ["O", 0.2979, 0.1655, 0.6047], ["Si", 0.6686, 0.8665, 0.8343], ["Si", 0.3819, 0.8049, 0.8028], ["Ge", 0.6939, 0.7501, 0.8902], ["O", 0.0097, 0.9649, 0.606], ["O", 0.2128, 0.4073, 0.7074], ["O", 0.6581, 0.3283, 0.966], ["Si", 0.0889, 0.3664, 0.7302], ["O", 0.5091, 0.6991, 0.6444], ["Ge", 0.6733, 0.3151, 0.8389], ["O", 0.2685, 0.3096, 0.6624], ["O", 0.1659, 0.3569, 0.6056], ["O", 0.9485, 0.9729, 0.9619], ["O", 0.1394, 0.1512, 0.7966], ["O", 0.8319, 0.9125, 0.6463], ["Ge", 0.8925, 0.0663, 0.7005], ["O", 0.7315, 0.0336, 0.7501], ["O", 0.3313, 0.1698, 0.9632], ["Si", 0.7501, 0.8953, 0.751], ["O", 0.4088, 0.4581, 0.7486], ["O", 0.0755, 0.8493, 0.6966], ["O", 0.4943, 0.2988, 0.6665], ["O", 0.0527, 0.5356, 0.9632], ["Ge", 0.1901, 0.0037, 0.6176], ["O", 0.7337, 0.6392, 0.8712], ["Si", 0.7418, 0.5043, 0.6252], ["O", 0.3085, 0.4651, 0.7994], ["Si", 0.638, 0.2922, 0.6686], ["O", 0.5696, 0.1364, 0.7592], ["O", 0.7597, 0.4175, 0.6498], ["O", 0.3002, 0.5308, 0.928], ["Si", 0.5144, 0.0058, 0.6349], ["O", 0.8131, 0.9122, 0.7193], ["O", 0.6704, 0.181, 0.9175], ["Ge", 0.0763, 0.7376, 0.8055], ["O", 0.8042, 0.2712, 0.842], ["O", 0.4753, 0.5234, 0.6037], ["O", 0.7031, 0.7741, 0.6048], ["O", 0.363, 0.7058, 0.9636], ["O", 0.3214, 0.6807, 0.6085], ["O", 0.6142, 0.7494, 0.7565], ["Si", 0.1834, 0.3692, 0.9329], ["O", 0.6503, 0.3958, 0.6025], ["Ge", 0.1531, 0.317, 0.7935], ["Si", 0.0502, 0.926, 0.672], ["O", 0.5519, 0.0166, 0.9621], ["O", 0.7877, 0.0273, 0.8269], ["O", 0.9576, 0.7153, 0.8312], ["O", 0.4818, 0.5027, 0.9624], ["O", 0.002, 0.6119, 0.779], ["O", 0.7141, 0.4758, 0.825], ["O", 0.5374, 0.1826, 0.8205], ["O", 0.4651, 0.0418, 0.6069], ["O", 0.026, 0.0507, 0.6828], ["Ge", 0.0548, 0.0012, 0.7775], ["O", 0.3911, 0.1375, 0.908], ["O", 0.0192, 0.287, 0.8168], ["O", 0.7404, 0.0068, 0.9282], ["O", 0.5629, 0.3835, 0.9226], ["O", 0.117, 0.8984, 0.7912], ["O", 0.2555, 0.5817, 0.6601], ["Ge", 0.8016, 0.9027, 0.9421], ["O", 0.8807, 0.5644, 0.7263], ["O", 0.6992, 0.3259, 0.6987], ["O", 0.5483, 0.6671, 0.9113], ["O", 0.1795, 0.8044, 0.7392], ["O", 0.2243, 0.7319, 0.8171], ["O", 0.6216, 0.4044, 0.743], ["Ge", 0.3218, 0.1993, 0.6764], ["Si", 0.3644, 0.7039, 0.6399], ["Ge", 0.1955, 0.4123, 0.6727], ["O", 0.0936, 0.5153, 0.7318], ["Ge", 0.2088, 0.7018, 0.9501], ["O", 0.0402, 0.3547, 0.9183], ["Si", 0.7279, 0.1682, 0.7609], ["Ge", 0.1793, 0.9482, 0.7238]]}, "structure_after_r2scan": {"lattice_angstrom": [[9.567, 5.524, 0.0], [-9.567, 5.524, 0.0], [0.0, 0.0, 49.244]], "sites_fractional": [["Ga", 0.9991, 0.4964, 0.57], ["Ga", 0.1688, 0.8321, 0.5697], ["Ga", 0.0031, 0.9992, 0.5675], ["Ga", 0.1695, 0.3354, 0.5693], ["Ga", 0.3321, 0.6646, 0.5723], ["Ga", 0.3333, 0.167, 0.5685], ["Ga", 0.4966, 0.4978, 0.5683], ["Ga", 0.6679, 0.8263, 0.5689], ["Ga", 0.4959, 0.0028, 0.5719], ["Ga", 0.665, 0.3375, 0.5695], ["Ga", 0.8352, 0.6612, 0.5675], ["Ga", 0.8355, 0.1661, 0.5713], ["N", 0.1664, 0.6645, 0.5577], ["N", 0.3328, 0.9995, 0.5558], ["N", 0.1648, 0.1672, 0.5559], ["N", 0.3323, 0.5028, 0.5559], ["N", 0.5025, 0.8352, 0.5592], ["N", 0.4972, 0.332, 0.5558], ["N", 0.6685, 0.662, 0.5554], ["N", 0.8327, 0.9985, 0.5583], ["N", 0.6688, 0.168, 0.5592], ["N", 0.8357, 0.4974, 0.5558], ["N", 0.0001, 0.8306, 0.556], ["N", 0.9976, 0.3288, 0.5567], ["Ga", 0.1668, 0.6663, 0.5177], ["Ga", 0.3333, 0.9999, 0.5169], ["Ga", 0.167, 0.1676, 0.5166], ["Ga", 0.3329, 0.5009, 0.5169], ["Ga", 0.4994, 0.8335, 0.5181], ["Ga", 0.4995, 0.3332, 0.5166], ["Ga", 0.6668, 0.6655, 0.5163], ["Ga", 0.8332, 0.0004, 0.5172], ["Ga", 0.6669, 0.1667, 0.518], ["Ga", 0.8341, 0.4996, 0.5166], ["Ga", 0.0005, 0.8326, 0.5166], ["Ga", 0.9997, 0.3328, 0.5172], ["N", 0.0, 0.5, 0.504], ["N", 0.1667, 0.8333, 0.504], ["N", 0.0, 0.0, 0.504], ["N", 0.1667, 0.3333, 0.504], ["N", 0.3333, 0.6667, 0.504], ["N", 0.3333, 0.1667, 0.504], ["N", 0.5, 0.5, 0.504], ["N", 0.6667, 0.8333, 0.504], ["N", 0.5, 0.0, 0.504], ["N", 0.6667, 0.3333, 0.504], ["N", 0.8333, 0.6667, 0.504], ["N", 0.8333, 0.1667, 0.504], ["Ga", 0.0, 0.5, 0.4643], ["Ga", 0.1667, 0.8333, 0.4643], ["Ga", 0.0, 0.0, 0.4643], ["Ga", 0.1667, 0.3333, 0.4643], ["Ga", 0.3333, 0.6667, 0.4643], ["Ga", 0.3333, 0.1667, 0.4643], ["Ga", 0.5, 0.5, 0.4643], ["Ga", 0.6667, 0.8333, 0.4643], ["Ga", 0.5, 0.0, 0.4643], ["Ga", 0.6667, 0.3333, 0.4643], ["Ga", 0.8333, 0.6667, 0.4643], ["Ga", 0.8333, 0.1667, 0.4643], ["N", 0.1667, 0.6667, 0.4513], ["N", 0.3333, 1.0, 0.4513], ["N", 0.1667, 0.1667, 0.4513], ["N", 0.3333, 0.5, 0.4513], ["N", 0.5, 0.8333, 0.4513], ["N", 0.5, 0.3333, 0.4513], ["N", 0.6667, 0.6667, 0.4513], ["N", 0.8333, 1.0, 0.4513], ["N", 0.6667, 0.1667, 0.4513], ["N", 0.8333, 0.5, 0.4513], ["N", 0.0, 0.8333, 0.4513], ["N", 1.0, 0.3333, 0.4513], ["Ga", 0.1667, 0.6667, 0.4115], ["Ga", 0.3333, 1.0, 0.4115], ["Ga", 0.1667, 0.1667, 0.4115], ["Ga", 0.3333, 0.5, 0.4115], ["Ga", 0.5, 0.8333, 0.4115], ["Ga", 0.5, 0.3333, 0.4115], ["Ga", 0.6667, 0.6667, 0.4115], ["Ga", 0.8333, 1.0, 0.4115], ["Ga", 0.6667, 0.1667, 0.4115], ["Ga", 0.8333, 0.5, 0.4115], ["Ga", 0.0, 0.8333, 0.4115], ["Ga", 1.0, 0.3333, 0.4115], ["N", 0.0, 0.5, 0.3985], ["N", 0.1667, 0.8333, 0.3985], ["N", 0.0, 0.0, 0.3985], ["N", 0.1667, 0.3333, 0.3985], ["N", 0.3333, 0.6667, 0.3985], ["N", 0.3333, 0.1667, 0.3985], ["N", 0.5, 0.5, 0.3985], ["N", 0.6667, 0.8333, 0.3985], ["N", 0.5, 0.0, 0.3985], ["N", 0.6667, 0.3333, 0.3985], ["N", 0.8333, 0.6667, 0.3985], ["N", 0.8333, 0.1667, 0.3985], ["Ga", 0.0, 0.5, 0.3588], ["Ga", 0.1667, 0.8333, 0.3588], ["Ga", 0.0, 0.0, 0.3588], ["Ga", 0.1667, 0.3333, 0.3588], ["Ga", 0.3333, 0.6667, 0.3588], ["Ga", 0.3333, 0.1667, 0.3588], ["Ga", 0.5, 0.5, 0.3588], ["Ga", 0.6667, 0.8333, 0.3588], ["Ga", 0.5, 0.0, 0.3588], ["Ga", 0.6667, 0.3333, 0.3588], ["Ga", 0.8333, 0.6667, 0.3588], ["Ga", 0.8333, 0.1667, 0.3588], ["N", 0.1667, 0.6667, 0.3458], ["N", 0.3333, 1.0, 0.3458], ["N", 0.1667, 0.1667, 0.3458], ["N", 0.3333, 0.5, 0.3458], ["N", 0.5, 0.8333, 0.3458], ["N", 0.5, 0.3333, 0.3458], ["N", 0.6667, 0.6667, 0.3458], ["N", 0.8333, 1.0, 0.3458], ["N", 0.6667, 0.1667, 0.3458], ["N", 0.8333, 0.5, 0.3458], ["N", 0.0, 0.8333, 0.3458], ["N", 1.0, 0.3333, 0.3458], ["H", 0.3333, 1.0, 0.3251], ["H", 0.1667, 0.1667, 0.3251], ["H", 0.3333, 0.5, 0.3251], ["H", 0.5, 0.8333, 0.3251], ["H", 0.6667, 0.6667, 0.3251], ["H", 0.6667, 0.1667, 0.3251], ["H", 0.8333, 0.5, 0.3251], ["H", 0.0, 0.8333, 0.3251], ["H", 1.0, 0.3333, 0.3251], ["Ga", 0.0037, 0.5015, 0.0011], ["Ga", 0.1708, 0.8395, 0.0003], ["Ga", 0.9933, 0.9992, 0.9984], ["Ga", 0.1656, 0.333, 1.0], ["Ga", 0.338, 0.6719, 0.0025], ["Ga", 0.3344, 0.1706, 0.9999], ["Ga", 0.4994, 0.502, 0.9998], ["Ga", 0.6636, 0.8306, 0.0002], ["Ga", 0.5064, 0.0063, 0.9982], ["Ga", 0.6665, 0.3337, 0.0028], ["Ga", 0.8308, 0.6642, 0.9986], ["Ga", 0.832, 0.1731, 0.9996], ["N", 0.1694, 0.6702, 0.0134], ["N", 0.3387, 0.0051, 0.0124], ["N", 0.1629, 0.1635, 0.0123], ["N", 0.3325, 0.5016, 0.0131], ["N", 0.503, 0.8382, 0.0134], ["N", 0.4988, 0.3373, 0.0135], ["N", 0.6675, 0.6669, 0.0132], ["N", 0.8286, 0.0018, 0.0123], ["N", 0.6664, 0.1684, 0.0145], ["N", 0.8381, 0.5034, 0.0132], ["N", 0.9988, 0.8332, 0.0115], ["N", 0.0009, 0.3351, 0.0133], ["Ga", 0.1669, 0.6672, 0.053], ["Ga", 0.3352, 0.0012, 0.0521], ["Ga", 0.1658, 0.1656, 0.0521], ["Ga", 0.3332, 0.4997, 0.0527], ["Ga", 0.5013, 0.8352, 0.0528], ["Ga", 0.4993, 0.3339, 0.0528], ["Ga", 0.6669, 0.6666, 0.0525], ["Ga", 0.8326, 0.0005, 0.0521], ["Ga", 0.6664, 0.166, 0.0531], ["Ga", 0.8344, 0.5011, 0.0527], ["Ga", 0.9994, 0.8332, 0.0518], ["Ga", 0.9998, 0.3332, 0.0527], ["N", 0.0, 0.5, 0.0657], ["N", 0.1667, 0.8333, 0.0657], ["N", 0.0, 0.0, 0.0657], ["N", 0.1667, 0.3333, 0.0657], ["N", 0.3333, 0.6667, 0.0657], ["N", 0.3333, 0.1667, 0.0657], ["N", 0.5, 0.5, 0.0657], ["N", 0.6667, 0.8333, 0.0657], ["N", 0.5, 0.0, 0.0657], ["N", 0.6667, 0.3333, 0.0657], ["N", 0.8333, 0.6667, 0.0657], ["N", 0.8333, 0.1667, 0.0657], ["Ga", 0.0, 0.5, 0.1055], ["Ga", 0.1667, 0.8333, 0.1055], ["Ga", 0.0, 0.0, 0.1055], ["Ga", 0.1667, 0.3333, 0.1055], ["Ga", 0.3333, 0.6667, 0.1055], ["Ga", 0.3333, 0.1667, 0.1055], ["Ga", 0.5, 0.5, 0.1055], ["Ga", 0.6667, 0.8333, 0.1055], ["Ga", 0.5, 0.0, 0.1055], ["Ga", 0.6667, 0.3333, 0.1055], ["Ga", 0.8333, 0.6667, 0.1055], ["Ga", 0.8333, 0.1667, 0.1055], ["N", 0.1667, 0.6667, 0.1185], ["N", 0.3333, 1.0, 0.1185], ["N", 0.1667, 0.1667, 0.1185], ["N", 0.3333, 0.5, 0.1185], ["N", 0.5, 0.8333, 0.1185], ["N", 0.5, 0.3333, 0.1185], ["N", 0.6667, 0.6667, 0.1185], ["N", 0.8333, 1.0, 0.1185], ["N", 0.6667, 0.1667, 0.1185], ["N", 0.8333, 0.5, 0.1185], ["N", 0.0, 0.8333, 0.1185], ["N", 1.0, 0.3333, 0.1185], ["Ga", 0.1667, 0.6667, 0.1582], ["Ga", 0.3333, 1.0, 0.1582], ["Ga", 0.1667, 0.1667, 0.1582], ["Ga", 0.3333, 0.5, 0.1582], ["Ga", 0.5, 0.8333, 0.1582], ["Ga", 0.5, 0.3333, 0.1582], ["Ga", 0.6667, 0.6667, 0.1582], ["Ga", 0.8333, 1.0, 0.1582], ["Ga", 0.6667, 0.1667, 0.1582], ["Ga", 0.8333, 0.5, 0.1582], ["Ga", 0.0, 0.8333, 0.1582], ["Ga", 1.0, 0.3333, 0.1582], ["N", 0.0, 0.5, 0.1712], ["N", 0.1667, 0.8333, 0.1712], ["N", 0.0, 0.0, 0.1712], ["N", 0.1667, 0.3333, 0.1712], ["N", 0.3333, 0.6667, 0.1712], ["N", 0.3333, 0.1667, 0.1712], ["N", 0.5, 0.5, 0.1712], ["N", 0.6667, 0.8333, 0.1712], ["N", 0.5, 0.0, 0.1712], ["N", 0.6667, 0.3333, 0.1712], ["N", 0.8333, 0.6667, 0.1712], ["N", 0.8333, 0.1667, 0.1712], ["Ga", 0.0, 0.5, 0.211], ["Ga", 0.1667, 0.8333, 0.211], ["Ga", 0.0, 0.0, 0.211], ["Ga", 0.1667, 0.3333, 0.211], ["Ga", 0.3333, 0.6667, 0.211], ["Ga", 0.3333, 0.1667, 0.211], ["Ga", 0.5, 0.5, 0.211], ["Ga", 0.6667, 0.8333, 0.211], ["Ga", 0.5, 0.0, 0.211], ["Ga", 0.6667, 0.3333, 0.211], ["Ga", 0.8333, 0.6667, 0.211], ["Ga", 0.8333, 0.1667, 0.211], ["N", 0.1667, 0.6667, 0.224], ["N", 0.3333, 1.0, 0.224], ["N", 0.1667, 0.1667, 0.224], ["N", 0.3333, 0.5, 0.224], ["N", 0.5, 0.8333, 0.224], ["N", 0.5, 0.3333, 0.224], ["N", 0.6667, 0.6667, 0.224], ["N", 0.8333, 1.0, 0.224], ["N", 0.6667, 0.1667, 0.224], ["N", 0.8333, 0.5, 0.224], ["N", 0.0, 0.8333, 0.224], ["N", 1.0, 0.3333, 0.224], ["H", 0.3333, 1.0, 0.2447], ["H", 0.1667, 0.1667, 0.2447], ["H", 0.3333, 0.5, 0.2447], ["H", 0.5, 0.8333, 0.2447], ["H", 0.6667, 0.6667, 0.2447], ["H", 0.6667, 0.1667, 0.2447], ["H", 0.8333, 0.5, 0.2447], ["H", 0.0, 0.8333, 0.2447], ["H", 1.0, 0.3333, 0.2447], ["O", 0.5209, 0.8624, 0.8244], ["O", 0.6811, 0.6016, 0.6404], ["Ge", 0.8711, 0.8171, 0.6241], ["O", 0.3955, 0.971, 0.7926], ["Ge", 0.7216, 0.4724, 0.9454], ["Ge", 0.5761, 0.2476, 0.9027], ["O", 0.6228, 0.3284, 0.8721], ["O", 0.7929, 0.1005, 0.6737], ["O", 0.3984, 0.7336, 0.7799], ["O", 0.6379, 0.9798, 0.6235], ["Ge", 0.4666, 0.6188, 0.7742], ["Si", 0.8623, 0.2174, 0.8205], ["O", 0.2059, 0.0439, 0.6544], ["Ge", 0.047, 0.644, 0.7435], ["Si", 0.7574, 0.4193, 0.7281], ["O", 0.2417, 0.2736, 0.9178], ["Ge", 0.4835, 0.1515, 0.7887], ["O", 0.154, 0.3225, 0.9638], ["O", 0.7923, 0.2252, 0.7923], ["Ge", 0.4719, 0.6335, 0.9433], ["O", 0.8819, 0.938, 0.7715], ["O", 0.0363, 0.3433, 0.6565], ["Si", 0.58, 0.6452, 0.6239], ["O", 0.8348, 0.8357, 0.9129], ["O", 0.8013, 0.6332, 0.9612], ["Si", 0.5165, 0.426, 0.764], ["O", 0.1314, 0.0586, 0.743], ["O", 0.8845, 0.1778, 0.613], ["O", 0.6429, 0.7877, 0.9619], ["Ge", 0.7785, 0.6681, 0.8352], ["Ge", 0.0285, 0.3562, 0.6215], ["O", 0.1382, 0.6501, 0.9175], ["O", 0.3185, 0.1099, 0.7041], ["Si", 0.6918, 0.1052, 0.9443], ["O", 0.4285, 0.2672, 0.7772], ["O", 0.8399, 0.4685, 0.9208], ["O", 0.4024, 0.87, 0.6494], ["Ge", 0.9995, 0.4809, 0.9274], ["O", 0.6661, 0.8702, 0.8683], ["O", 0.7197, 0.7811, 0.8226], ["O", 0.579, 0.5524, 0.7868], ["Ge", 0.3662, 0.2406, 0.9317], ["O", 0.9724, 0.4632, 0.607], ["Ge", 0.7955, 0.0501, 0.6405], ["O", 0.9633, 0.2503, 0.7137], ["O", 0.1994, 0.8394, 0.9635], ["O", 0.0924, 0.3189, 0.7593], ["O", 0.8197, 0.3338, 0.7444], ["O", 0.5927, 0.147, 0.6552], ["O", 0.8618, 0.657, 0.6071], ["O", 0.9816, 0.8157, 0.6497], ["O", 0.8253, 0.2043, 0.9634], ["O", 0.1767, 0.8546, 0.6069], ["O", 0.2995, 0.1687, 0.6049], ["Si", 0.6738, 0.8907, 0.8354], ["Si", 0.3889, 0.829, 0.8039], ["Ge", 0.6957, 0.762, 0.8898], ["O", 0.0101, 0.97, 0.6059], ["O", 0.2186, 0.4177, 0.7076], ["O", 0.6664, 0.331, 0.9663], ["Si", 0.0936, 0.3816, 0.73], ["O", 0.513, 0.7055, 0.6445], ["Ge", 0.6838, 0.3374, 0.8393], ["O", 0.2769, 0.3238, 0.6625], ["O", 0.1692, 0.3599, 0.6058], ["O", 0.9474, 0.9702, 0.9624], ["O", 0.1459, 0.1689, 0.7962], ["O", 0.8316, 0.9178, 0.6466], ["Ge", 0.8972, 0.0867, 0.6996], ["O", 0.7446, 0.0566, 0.7515], ["O", 0.3394, 0.1714, 0.9631], ["Si", 0.7572, 0.9153, 0.7504], ["O", 0.4196, 0.4805, 0.7485], ["O", 0.0642, 0.8653, 0.6977], ["O", 0.4998, 0.3081, 0.6663], ["O", 0.0534, 0.5364, 0.9631], ["Ge", 0.1898, 0.0076, 0.6179], ["O", 0.7352, 0.6545, 0.8699], ["Si", 0.7457, 0.5101, 0.6256], ["O", 0.3133, 0.4854, 0.7978], ["Si", 0.6433, 0.3012, 0.6688], ["O", 0.5784, 0.1555, 0.7602], ["O", 0.7673, 0.4284, 0.6506], ["O", 0.3028, 0.5292, 0.9281], ["Si", 0.5185, 0.0143, 0.6346], ["O", 0.8166, 0.9339, 0.7185], ["O", 0.6718, 0.1831, 0.9175], ["Ge", 0.0811, 0.7574, 0.8046], ["O", 0.8205, 0.302, 0.8423], ["O", 0.4792, 0.5263, 0.6039], ["O", 0.7053, 0.7791, 0.6049], ["O", 0.363, 0.7058, 0.9635], ["O", 0.3267, 0.6879, 0.6087], ["O", 0.6189, 0.7709, 0.7555], ["Si", 0.1849, 0.3685, 0.9329], ["O", 0.6567, 0.3952, 0.6036], ["Ge", 0.1594, 0.3347, 0.7928], ["Si", 0.0485, 0.9409, 0.6718], ["O", 0.551, 0.0183, 0.9622], ["O", 0.7935, 0.0523, 0.8286], ["O", 0.9595, 0.7363, 0.8297], ["O", 0.4839, 0.505, 0.9624], ["O", 0.0093, 0.6307, 0.7782], ["O", 0.7168, 0.4942, 0.8248], ["O", 0.549, 0.2016, 0.8214], ["O", 0.4664, 0.0468, 0.6066], ["O", 0.0287, 0.0708, 0.6812], ["Ge", 0.062, 0.0212, 0.7764], ["O", 0.3956, 0.1403, 0.9075], ["O", 0.0296, 0.3066, 0.817], ["O", 0.7382, 0.0053, 0.9283], ["O", 0.5657, 0.3849, 0.9231], ["O", 0.1232, 0.9166, 0.7895], ["O", 0.2608, 0.5933, 0.6606], ["Ge", 0.8018, 0.9034, 0.9422], ["O", 0.8893, 0.5791, 0.7251], ["O", 0.7005, 0.3331, 0.6993], ["O", 0.55, 0.6754, 0.911], ["O", 0.1864, 0.8202, 0.7378], ["O", 0.2284, 0.753, 0.8171], ["O", 0.6324, 0.4266, 0.7433], ["Ge", 0.3271, 0.2103, 0.6758], ["Si", 0.3696, 0.7133, 0.6401], ["Ge", 0.2016, 0.424, 0.673], ["O", 0.1067, 0.534, 0.7323], ["Ge", 0.2095, 0.7034, 0.95], ["O", 0.0417, 0.3544, 0.9185], ["Si", 0.7374, 0.1897, 0.7618], ["Ge", 0.1823, 0.9631, 0.7234]]}, "definitions": "The barrier for holes is the channel's valence edge less the insulator's, and that for electrons is the insulator's conduction edge less the channel's. By our own rule, the glass's valence edge passes over one filled level for every 20 anions, which in oxides usually puts it 0.2 to 0.7 eV under the highest, and with nitrogen can put it further. Its conduction edge passes over up to as many empty levels that are spread over fewer than ten atoms.", "run_times": ["r²SCAN and HSE06 on the channel's crystal (4 atoms): 11 s on 16 vCPUs (Intel Xeon).", "melt, quench and vibrations of the glass with PET-MAD, 6 runs (114 atoms): 2,387 to 2,602 s each on 4 vCPUs (AMD EPYC).", "r²SCAN relaxation of the glass in the DFT code, 6 runs (114 atoms): 89 to 183 s each on 16 vCPUs (AMD EPYC).", "levels of the glass in the DFT code, once with HSE06 and twice with dielectric-dependent PBE0, 6 runs (114 atoms): 333 to 648 s each on 16 vCPUs (AMD EPYC, Intel Xeon).", "melt and quench of the insulator on the channel with PET-MAD, 10 runs (297 atoms): 989 to 3,298 s each on 16 vCPUs (AMD EPYC, Intel Xeon).", "r²SCAN relaxation of the stack in the DFT code, 10 runs (387 atoms): 531 to 1,775 s each on 16 vCPUs (AMD EPYC, Intel Xeon)."]}